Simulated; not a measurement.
{"formula": "AgMg2GaTe4", "space_group": "I-42m", "property": "relaxed structure and formation energy", "method": {"name": "r²SCAN+rVV10", "program": "dft", "known_error": "On compounds with a large volume per atom in our tests, it missed measured formation enthalpies by 0.06 eV per atom and volumes by 1.7% on average. Its competing phases and elements may have used any of our builds. Put on one zero, their energies agreed within 0.13 meV per atom in nine of ten, but about one magnetic run in fifty ended in another state."}, "notes": ["A learned potential took the relaxation's first steps, and DFT finished it. No distortion of lower symmetry was looked for, except any that an order of spins or orbitals brings, so the crystal may be unstable against one.", "The values with spin–orbit coupling rest on a further run, with no atom moved. All the others leave it out.", "The hull is built from a list of measured and predicted phases of these elements, in the same method. Most of those were relaxed by a learned potential and then loosely by DFT, which in a few left the potential's cell as it was.", "In our tests the cohesive energies of 22 transition metals missed by 0.4 eV per atom on average, and a compound carries its elements' errors in proportion.", "The formation energy is relative to fcc Ag, hcp Mg, α-Ga and trigonal Te.", "Our list of phases has no other structure of this formula, so none was compared.", "r²SCAN+rVV10 puts Cu's and Ag's filled d levels too high, so such a compound's gap is typically 0.6 to 1.1 eV too narrow, and can close.", "With spin–orbit coupling a gap in r²SCAN+rVV10 is usually too narrow, so it needn't be nearer the real one than the gap without."], "structure": {"cell": {"a": 6.403, "c": 12.398}, "sites": [["Ag", "2a", 0, 0, 0], ["Mg", "4d", 0, 0.5, 0.25], ["Ga", "2b", 0, 0, 0.5], ["Te", "8i", 0.2383, 0.2383, 0.3792]], "relaxed_in": "r²SCAN+rVV10", "before_relaxation": {"source": "a calculated one from the Alexandria database", "space_group": "I-42m", "cell": {"a": 6.478, "c": 12.591}, "sites": [["Ag", "2a", 0, 0, 0], ["Mg", "4d", 0, 0.5, 0.25], ["Ga", "2b", 0, 0, 0.5], ["Te", "8i", 0.2394, 0.2394, 0.379]]}}, "values": {"formation_energy_eV_per_atom": -0.65, "energy_above_hull_meV_per_atom": 15, "cohesive_energy_eV_per_atom": 3.13, "band_gap_eV": 1.75, "gap_is_direct": true, "least_direct_gap_eV": 1.75, "density_g_per_cm3": 4.81, "volume_Å3_per_atom": 31.77, "magnetic_order": "none", "formation_energy_with_spin_orbit_eV_per_atom": -0.641, "band_gap_with_spin_orbit_eV": 1.55, "least_direct_gap_with_spin_orbit_eV": 1.55, "dimensions_of_bonding": 3, "is_polar": false, "nearest_neighbours_Å": {"Ga–Te": 2.63, "Mg–Te": 2.78, "Ag–Te": 2.8}, "neighbours": {"Ag": "4 Te at 2.80 Å [AgTe₄ tetrahedron, angles 107 to 115°]", "Mg": "4 Te at 2.78 Å [MgTe₄ tetrahedron]", "Ga": "4 Te at 2.63 Å [GaTe₄ tetrahedron]", "Te": "1 Ga at 2.63 Å, 2 Mg at 2.78 Å and 1 Ag at 2.80 Å"}, "lowest_mixture_of_other_formulas": [{"formula": "MgTe", "space_group": "P6_3mc", "share_of_atoms": 0.5, "formation_energy_eV_per_atom": -1.029, "structure_is_from": "the Materials Project"}, {"formula": "AgGaTe2", "space_group": "I-42d", "share_of_atoms": 0.5, "formation_energy_eV_per_atom": -0.301, "structure_is_from": "the Materials Project"}], "energy_above_that_mixture_meV_per_atom": 15}, "notes_on_the_results": {"notes": ["Through its 4 Te, Ag shares corners with 8 Mg and 4 Ga. Through its 4 Te, Mg shares corners with 4 Ag, 4 Mg (Mg–Te–Mg 109°) and 4 Ga. Through its 4 Te, Ga shares corners with 4 Ag and 8 Mg.", "No moments survive from a start with parallel spins.", "The band gap is direct, at Γ."]}, "run_times": {"relaxation_and_ground_state": ["The learned potential PET-MAD, first guess at the structure, which DFT may not use (8 atoms): 13 s on 4 vCPUs (AMD EPYC).", "r²SCAN+rVV10 single point, 3 runs (8 atoms): from 6 s (3×3×3 k-mesh) to 14 s (32 k-points, spin-polarised) on 4 vCPUs (Intel Xeon), summing to 31 s.", "r²SCAN+rVV10 relaxation (8 atoms, 32 k-points, 4 steps): 12 s on 4 vCPUs (Intel Xeon 6975P-C).", "r²SCAN+rVV10 single point with band energies, 2 runs (8 atoms, 36 k-points): 4 s (bands at 3 k-points) and 15 s (bands at 39 k-points) on 4 vCPUs.", "r²SCAN+rVV10+SOC single point with band energies (8 atoms, 3×3×3 k-mesh, bands at 8 k-points): 13 s on 4 vCPUs (AMD EPYC 9R45).", "r²SCAN+rVV10+SOC single point with band energies (8 atoms, 3×3×3 k-mesh, with a search for the band edges over many further k-points): 3 s on one H100 GPU.", "Together these used 5.9 vCPU-minutes and 3 s of an H100."]}}